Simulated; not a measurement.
{"formula": "Mn3Al4Cr2O12", "space_group": "C2/m", "property": "Bader charges", "method": {"name": "r²SCAN+U (U = 1.7 eV on Mn and 1 eV on Cr), with Bader's analysis of the density", "program": "our DFT code", "known_error": "In our tests on over 100 crystals, our DFT code's and VASP's mean charges of an element differed by 0.01 e in the median, and by about 0.3 e at most, in perchlorates, where our DFT code's match a calculation with all the electrons."}, "notes": ["Sites are numbered by element in the order of the structure's list, and are given only where an element's atoms differ by 0.05 e or more.", "A Bader charge is not an oxidation state: in a salt it's usually smaller, and in an alloy it also counts how the atoms share the space.", "Our own script averages the atoms' charges, and gives any maximum of the density on a bond between two like atoms of a non-metal or metalloid to those atoms.", "The remaining notes are on the crystal's structure and ground state.", "In our tests on oxides, the gap in r²SCAN with a U missed measured ones by 0.5 eV on average, and was about as often too wide as too narrow.", "r²SCAN+U can choose the wrong magnetic order, or give one to a crystal that really has none."], "caution": "The crystal's structure or ground state is in some doubt; see the notes after the results.", "values": {"mean_charges_e": {"Mn": 1.49, "Al": 2.58, "Cr": 1.84, "O": -1.54}, "charges_of_unlike_sites_e": {"O1": -1.54, "O2": -1.66, "O3": -1.66, "O4": -1.54, "O5": -1.54, "O6": -1.54, "O7": -1.42, "O8": -1.54, "O9": -1.54}, "mean_basin_volumes_Å3": {"Mn": 11.5, "Al": 3.2, "Cr": 7.8, "O": 12.5}}, "structure": {"cell": {"a": 19.451, "b": 5.79, "c": 8.305, "beta": 114.32}, "sites": [["Mn", "4i", 0.0836, 0, 0.7129], ["Mn", "4i", 0.2474, 0, 0.6215], ["Mn", "4i", 0.4173, 0, 0.0465], ["Al", "4e", 0.25, 0.25, 0], ["Al", "4i", 0.1666, 0, 0.1642], ["Al", "8j", 0.0849, 0.2495, 0.3316], ["Cr", "2a", 0, 0, 0], ["Cr", "2d", 0, 0.5, 0.5], ["Cr", "4i", 0.3321, 0, 0.3337], ["O", "4i", 0.0135, 0, 0.2525], ["O", "4i", 0.1567, 0, 0.3859], ["O", "4i", 0.1776, 0, 0.9428], ["O", "4i", 0.3208, 0, 0.0826], ["O", "4i", 0.3444, 0, 0.5859], ["O", "4i", 0.4866, 0, 0.728], ["O", "8j", 0.0841, 0.272, 0.5607], ["O", "8j", 0.0864, 0.2208, 0.1029], ["O", "8j", 0.2464, 0.2219, 0.2263]], "relaxed_in": "r²SCAN+U (U = 1.7 eV on Mn and 1 eV on Cr)", "starting_structure": "a guess, made by putting other elements into another crystal's structure, and relaxing or resizing it with learned potentials"}, "ground_state": {"method": "r²SCAN+U", "program": "our DFT code", "energy_above_hull_meV_per_atom": 0, "magnetic_order": "antiferromagnetic"}, "notes_on_the_results": {"notes": ["The remaining notes are on the crystal's structure and ground state.", "In rougher runs, whose k-points may differ, another magnetic order lies only 2.2 meV per Mn or Cr atom above the one that is given, and has a gap in r²SCAN+U that is about 0.5 eV narrower."]}, "run_times": {"this_property": ["Our DFT code, r²SCAN+U single point with Bader charges (84 atoms, 64 k-points, spin-polarised): 8.1 min on 16 vCPUs (AMD EPYC)."]}}